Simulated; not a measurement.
{"fragment": "AlCl3", "formula": "AlCl3", "covered_by": "Cl*, 12 in the cell, or 8.6 a nm²", "face": "Al₃Ta(110)", "about": "Part of a network of reactions for the thermal atomic layer deposition of Al3Ta on itself. The slab was cut from the crystal at rev-vdW-DF2's lattice (a = 3.846, c = 8.550 Å), and is 8.1 Å thick, with its lowest 57% of atoms held and Al outermost. In rev-vdW-DF2 it had the lowest surface energy of 23 endings of 9 low-index faces that aren't polar, each in its smallest cell, at chemical potentials midway between those of the film's equilibria with its two neighbouring solids. In rev-vdW-DF2's tests of this slab with Cl, CO and an adatom, a finer k-mesh than the energies' moved an energy of adsorption by up to 0.01 eV (0.7%), a wider cell (where the site was the same) by 0.01 eV (0.6%), and more held layers by 0.04 eV (2.3%), where the percentages are of those energies' mean size.", "method": "Plane-wave PAW DFT in our DFT code. rev-vdW-DF2 made the structures and vibrations, from starts that learned potentials proposed, and r²SCAN+rVV10, optB88-vdW and RPBE are single points on those structures. optB88-vdW is close kin to rev-vdW-DF2, so their agreement shows little. RPBE has no dispersion, so it binds large fragments too weakly, to the slab and to each other. A star marks what is adsorbed. Energies are electronic, with no zero-point energy unless they say so. PET-MAD ran with D3 dispersion. The slab is Al66Ta18, with its lowest 48 atoms held, in a cell of 1.40 nm² by 30 Å, with a dipole correction. Its k-mesh is 2×2 shifted for structures and 3×3 for energies, which are extrapolated from a Gaussian smearing of 0.2 eV. Each energy had a search for lower electronic states. rev-vdW-DF2's also tested for a magnet, and the other methods have spin only where it found one. In a bond or a structure the slab's atoms are marked (s) and the layer's (l), and z is from the slab's highest atom under the layer alone. Atoms count as bonded within 1.22 times the sum of their covalent radii plus 0.1 Å, and hollows of different stacking aren't told apart. Wavenumbers are with the slab held still, so by the reduced mass the stretch of a bond to one of its atoms is too low, by up to about half where that atom is much the lighter. The layer is held still too, so the stretch of a heavy atom's bond to one of its light atoms can be several times too low. The layer's copies are spectators, and whatever the equation names is added to them. Every structure has that same count, which stay whole on the slab but are arranged anew, and its energy is taken against the layer alone, as its own search arranged it, which needn't be the lowest way. What is added can squeeze the spectators into the rest of a small cell, which can cost more than on a wide face at this coverage. Only a metal atom that is added, bare or in a complex, may bond to spectators, and not if one of its ligands is their like. Any other bond to one counts as another species, and so as another step. Whether such a layer would form, or last at a process's temperature, isn't tested here.", "the_layer_alone_in_rev-vdW-DF2": {"copies_by_their_bonds": {"Cl to 2 Al": 7, "Cl to 2 Al and 1 Ta": 3, "Cl to 1 Al": 2}, "it_rebuilds_the_face": "It moves atoms of the slab by up to about 1.6 Å."}, "known_errors": ["Against 9 binding energies of H, O and small molecules on Ru, Rh and Ir, derived from measurements, the mean absolute error was 0.33 eV (29% of the mean size) in rev-vdW-DF2, 0.49 (43%) in r²SCAN+rVV10, 0.33 (29%) in optB88-vdW and 0.29 (25%) in RPBE. In rev-vdW-DF2, all of them were too strong. RPBE's error is mostly that of NH₃ and two alkanes, which it binds too weakly or not at all. In rev-vdW-DF2, 7 differences between them of over 0.2 eV (0.61 on average) were 25% off, and 100% had the right sign. So rev-vdW-DF2 missed our pass mark (0.2 eV and 25%, with differences under 50% off and 85% right in sign). Trends between faces are barely tested. No measured case had a halogen, a precursor or a large ligand, or was on Mo or a compound.", "In all 26 whole reactions that were checked against tabulated enthalpies (of metal halides, carbonyls and RuO₄), all four methods put the way from the gaseous precursor to the film too far uphill, by a mean 1.6 to 1.9 eV a molecule (47% to 57% of the mean size). Their spread doesn't show this error, and how it's shared among the steps is unknown.", "That check is of clean faces. Among spectators only two values were checked, water's binding among O on Ru and CO's barrier to burning among O on Rh (with 0.44 of a layer, against the measured 0.5), and the mean absolute error was 0.18 eV (20% of the mean size) in rev-vdW-DF2, 0.33 (37%) in r²SCAN+rVV10, 0.18 (21%) in optB88-vdW and 0.27 (30%) in RPBE. These are too few for a pass.", "A lower arrangement may exist. A fragment that is no step's reactant has seldom had such a start.", "Of 161 random states and tops on covered faces, a search twice as long from another seed found one lower by over 0.1 eV for 29 (18%), by 1.12 eV at most, and only a higher one for 25. It found one for 1 of the 2 that had none.", "In 14 random cases with no spin in the narrower cells, VASP's r²SCAN+rVV10 gave the saddles' heights over their two ends within 0.008 eV of this program's on average (1.0% of their mean size), and 0.04 eV at worst."], "search": "The learned potential PET-MAD relaxed 112 starts, and then 64 changes to the lowest. The starts brought the free molecule down onto the layer or into a hole in it, or took its poses from the clean face, so a lower form may lie behind a barrier. Some were set aside, as it bonded to a spectator (61 starts); one of the slab's atoms left its site (21 starts); a spectator rose out of contact with the slab (4 starts); it broke up (1 start). Another learned potential relaxed the lowest again. DFT relaxed 5 of the proposed structures.", "reaction": "AlCl3(g) → AlCl3*", "its_energy_eV": {"clean": {"rev-vdW-DF2": -2.32, "r²SCAN+rVV10": -2.44, "optB88-vdW": -2.3, "RPBE": -1.45}}, "in_rev-vdW-DF2": {"bonded": "Al to 1 Al; Cl to 1 Al", "bonded_on_the_clean_face": "Al to 4 Al and 1 Ta; Cl to 1 Al (×2)", "bonds_to_the_slab_Å": {"Al1–Al(s)": [2.65], "Cl4–Al(s)": [2.35]}, "own_bonds_Å": {"Al1–Cl2": 2.13, "Al1–Cl3": 2.13, "Al1–Cl4": 2.32}, "bader_charge_e": "not given, as its basins were doubtful", "work_function_eV": {"the_layer_alone": 5.16, "with_it": 5.5}, "to_the_nearest_spectators_Å": ["Cl4–Cl(l) 3.14", "Al1–Cl(l) 3.32", "Cl4–Cl(l) 3.34"]}, "doubts": ["Some of these results are doubtful; see the notes after them."], "notes_on_the_results": {"doubts": ["AlCl3*, with the layer, moves an atom of the slab by about 1.74 Å, so it doesn't simply lie on the face as that was cut.", "In rev-vdW-DF2 3 of 5 starts of AlCl3* didn't stay as they were. The lowest of those bonded to a spectator, or changed or pushed off one, 0.73 eV below the given state, which may be short-lived."]}, "run_times": ["a search for a fragment's layers with the learned potential PET-MAD (108 atoms): 2,797 s on 16 vCPUs (AMD EPYC).", "anneals by molecular dynamics, and relaxations with a learned potential, and not DFT (96 atoms): 98 s on one shared H100.", "relaxations with a learned potential, and not DFT, 2 runs (96 to 100 atoms): 2 s each on one shared H100.", "rev-vdW-DF2 relaxation of a slab in our DFT code, 10 runs (96 to 100 atoms): 122 to 818 s each on 16 vCPUs (AMD EPYC, Intel Xeon).", "rev-vdW-DF2 single point on a slab in our DFT code, with a search for lower electronic states, 4 runs (96 to 100 atoms): 35 to 742 s each on 16 vCPUs (AMD EPYC, Intel Xeon).", "a search for a fragment's poses with the learned potential PET-MAD (88 atoms): 585 s on 16 vCPUs (Intel Xeon).", "a search for a fragment's poses among spectators with the learned potential PET-MAD (100 atoms): 822 s on 16 vCPUs (AMD EPYC).", "r²SCAN+rVV10 single point on a slab in our DFT code, with a search for lower electronic states, 2 runs (96 to 100 atoms): 215 to 268 s each on 16 vCPUs (AMD EPYC, Intel Xeon).", "optB88-vdW single point on a slab in our DFT code, with a search for lower electronic states, 2 runs (96 to 100 atoms): 42 to 56 s each on 16 vCPUs (AMD EPYC).", "RPBE single point on a slab in our DFT code, with a search for lower electronic states, 2 runs (96 to 100 atoms): 95 to 181 s each on 16 vCPUs (Intel Xeon).", "rev-vdW-DF2 force constants of an adsorbate by finite differences in our DFT code (100 atoms): 654 s on 16 vCPUs (Intel Xeon)."]}